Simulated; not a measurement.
{"formula": "Ba2AcPaAs4", "space_group": "P2/m", "property": "refractive index and optical absorption", "method": {"name": "r²SCAN with spin–orbit coupling, by independent particles, with the shift that would give HSE06's gap without the coupling, and without excitons, local fields or phonons", "program": "dft", "known_error": "In our tests it missed 15 measured gaps of compounds of Tl, Pb or Bi by 0.4 eV on average, mostly too low, and eight refractive indices were 4% too high."}, "notes": ["Each transition is smeared by 0.1 eV, which limits how well an onset is placed.", "r²SCAN misplaces the f levels of Pa, so the transitions from or to them are unreliable.", "The remaining notes are on the crystal's structure and ground state.", "Few compounds of Pa have been made, so a missing competing phase is likelier than usual.", "The ground state's two gaps alone don't show whether spin–orbit coupling has inverted the bands."], "caution": "The crystal's structure or ground state is in some doubt; see the notes after the results.", "values": {"refractive_index_at_long_wavelengths": 3.49, "electronic_permittivity": 12.2, "refractive_index_at_589_nm": 3.21, "refractive_index_at_589_nm_by_polarisation": {"at 39° from a": 3.16, "along b": 3.22, "at 20° from c": 3.24}, "birefringence_at_long_wavelengths": 0.245, "birefringence_at_589_nm": 0.073, "abbe_number": null, "onset_of_direct_absorption_at_1_per_μm_eV": 0.77, "onset_above_band_gap_eV": 0.32, "onset_of_direct_absorption_at_10_per_μm_eV": 1.26, "direct_absorption_at_589_nm_per_μm": 28, "efficiency_of_an_ideal_solar_cell_0.5_μm_thick_by_direct_absorption_percent": 10.6}, "structure": {"cell": {"a": 7.715, "b": 4.45, "c": 7.921, "beta": 108.87}, "sites": [["Ba", "1a", 0, 0, 0], ["Ba", "1e", 0.5, 0.5, 0], ["Ac", "1f", 0, 0.5, 0.5], ["Pa", "1g", 0.5, 0, 0.5], ["As", "2m", 0.2668, 0, 0.716], ["As", "2n", 0.2853, 0.5, 0.2923]], "relaxed_in": "r²SCAN+rVV10", "starting_structure": "a calculated one from the Alexandria database"}, "ground_state": {"method": "r²SCAN+rVV10", "program": "dft", "energy_above_hull_meV_per_atom": 18, "magnetic_order": "none"}, "notes_on_the_results": {"notes": ["Every transition is moved up by 0.12 eV, which without the coupling would make the least direct gap 0.66 eV, as in HSE06. The coupling narrows r²SCAN's least direct gap by 0.12 eV, to 0.42 eV, which the shift makes 0.54 eV. It narrows r²SCAN's band gap by 0.05 eV, and the same change turns the 0.50 eV in HSE06 into 0.45 eV.", "Some polarisation reaches 1 per μm at 0.65 eV, and at 0.94 eV all of them do, a spread of 0.29 eV. The first polarisation lies along b and the last at 23° from c, 90° apart.", "Up to 8 eV, the mean ε₂, smoothed by 0.1 eV, has peaks of 10 at 1.5 eV and 8.8 at 5.4 eV.", "Light of 589 nm lies above the direct gap, so the index there is the real part of a complex one, which we haven't tested and which can change fast with the wavelength. The mean index doesn't rise from 656 nm to 486, where it is 3.24 and 2.98, so it has no Abbe number.", "Sunlight (AM1.5G) offers 66.8 mA/cm² above the band gap of 0.45 eV, of which a film 500 nm thick on a mirror, with no reflection at its front, absorbs 58.2 by direct transitions. With only the radiative loss of a perfect absorber with that gap, a film's efficiency would be 10.6%.", "Without the coupling, by the same functional and shift, absorption would reach 1 per μm at 0.84 eV, which is 0.34 eV above its band gap of 0.50 eV; the spread between polarisations would be 0.28 eV; at 589 nm the absorption would be 32 per μm and the index 3.24; a film's efficiency would be 12.0%.", "The remaining notes are on the crystal's structure and ground state.", "In r²SCAN+rVV10, a gap as narrow as this crystal's is often half the real one, or less."]}, "run_times": {"this_property": ["r²SCAN single point, 2 runs (8 atoms): 7 s (36 k-points) and 32 s (144 k-points) on 4 vCPUs.", "r²SCAN single point with band energies (8 atoms, 100 k-points, bands at 162 k-points): 13 s on 16 vCPUs (AMD EPYC).", "r²SCAN single point with band energies (8 atoms, 100 k-points, bands at 21 k-points): 33 s on 4 vCPUs (Intel Xeon).", "HSE06 single point with band energies (8 atoms, 54 k-points, bands at 8 k-points): 5.9 min on 16 vCPUs (Intel Xeon).", "r²SCAN+SOC single point with band energies (8 atoms, 54 k-points, with a search for the band edges over many further k-points): 3.1 min on 16 vCPUs (Intel Xeon).", "r²SCAN+SOC ground state and band symmetries (8 atoms, 96 k-points): 76 s on 16 vCPUs (AMD EPYC).", "r²SCAN+SOC single point with independent-particle optics (8 atoms, 150 k-points, 1,200-point k-mesh for the optics, 158 empty bands): 25 min on 32 vCPUs (Intel Xeon).", "r²SCAN single point with independent-particle optics (8 atoms, 150 k-points, 1,200-point k-mesh for the optics, 79 empty bands): 3.7 min on 16 vCPUs (Intel Xeon).", "r²SCAN single point with independent-particle optics (8 atoms, 120 k-points, 79 empty bands, k·p interpolation between the k-points): 23 min on 4 vCPUs (Intel Xeon).", "Together these used 18 vCPU-hours."]}}